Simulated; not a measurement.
{"formula": "CaZn2In2", "space_group": "I4/mmm", "property": "Bader charges", "method": {"name": "r²SCAN, with Bader's analysis of the density", "program": "our DFT code", "known_error": "In our tests on over 100 crystals, our DFT code's and VASP's mean charges of an element differed by 0.01 e in the median, and by about 0.3 e at most, in perchlorates, where our DFT code's match a calculation with all the electrons."}, "notes": ["A Bader charge is not an oxidation state: in a salt it's usually smaller, and in an alloy it also counts how the atoms share the space.", "Our own script averages the atoms' charges, and gives any maximum of the density on a bond between two like atoms of a non-metal or metalloid to those atoms.", "Electrons between the atoms, as in an electride, count as an atom's unless the density has a maximum there."], "values": {"mean_charges_e": {"Ca": 1.41, "Zn": -0.48, "In": -0.23}, "mean_basin_volumes_Å3": {"Ca": 15.7, "Zn": 22.0, "In": 25.9}}, "structure": {"cell": {"a": 4.361, "c": 11.723}, "sites": [["Ca", "2a", 0, 0, 0], ["Zn", "4e", 0, 0, 0.3979], ["In", "4d", 0, 0.5, 0.25]], "relaxed_in": "r²SCAN", "starting_structure": "a calculated one from the Open Quantum Materials Database"}, "ground_state": {"method": "r²SCAN", "program": "our DFT code", "energy_above_hull_meV_per_atom": 43, "magnetic_order": "none"}, "run_times": {"this_property": ["Our DFT code, r²SCAN single point with Bader charges (5 atoms, 864 k-points): 13 s on 4 vCPUs (Intel Xeon)."]}}